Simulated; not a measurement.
{"formula": "YCo3B2", "space_group": "P6/mmm", "property": "sound speeds, the Debye temperature, and rough estimates of the thermal conductivity", "method": {"name": "Christoffel's equation for sound, starting from the crystal as relaxed in rVV10", "program": "VASP 6.6.1", "run_in": "rVV10", "by_quantity": ["Debye temperature, longitudinal speed of sound, transverse speed of sound: rVV10, from the elastic constants"], "in_general": "The elastic constants, from strained cells in the ground state's own method, give the speeds and the Debye temperature. Cahill's model gives the conductivity of a glass, and Slack's formula a rough one for the crystal, with no scattering calculated and the anharmonicity guessed from Poisson's ratio. In our test on 51 measured crystals, with r²SCAN's elastic constants, Slack's was typically off by a factor of 2.6, either way. The ground state's own program gives the stresses. Our own scripts fit the elastic constants to them, and apply the published formulas."}, "values": {"longitudinal_sound_speed_of_a_polycrystal_in_km/s": 7.14, "shear_sound_speed_of_a_polycrystal_in_km/s": 4.12, "Debye_mean_of_the_sound_speeds_in_km/s": 4.56, "highest_sound_speed_in_any_direction_in_km/s": 7.3, "lowest_sound_speed_in_any_direction_in_km/s": 3.67, "acoustic_impedance_of_a_polycrystal_in_MRayl": 51.4, "Debye_temperature_from_the_elastic_constants_in_K": 610, "least_lattice_thermal_conductivity_at_300_K_by_Cahill's_model_in_W/(m_K)": 1.36, "lattice_thermal_conductivity_at_300_K_by_Slack's_formula_in_W/(m_K)": null}, "structure": {"cell": {"a": 5.02, "c": 3.036}, "sites": [["Y", "1a", 0, 0, 0], ["Co", "3g", 0.5, 0, 0.5], ["B", "2c", "1/3", "2/3", 0]], "relaxed_in": "rVV10", "starting_structure": "a measured one from the Crystallography Open Database"}, "notes_on_the_results": {"notes": ["Sound, from the elastic constants by VASP's rVV10: in a polycrystal 7.14 km/s lengthwise and 4.12 in shear, from a bulk modulus of 205 GPa, a shear modulus of 122 GPa and a density of 7.20 g/cm³. Its acoustic impedance is 51.4 MRayl.", "The three waves' speeds in km/s are 7.26, 4.43 and 4.21 along a; 6.51, 4.21 and 4.21 along c. Over all directions they range from 3.67 to 7.30.", "Debye temperature: 610 K, from a mean speed of 4.56 km/s, which is over the single crystal's directions and weights the slowest waves most.", "Cahill's model gives 1.36 W/(m K) at 300 K for the conductivity that its lattice would have as a glass, which is roughly the least that it could have.", "In rVV10 it is a metal, whose electrons carry and scatter heat, so Slack's estimate is left out."]}, "run_times": {"this_calculation": ["The learned potential PET-OMat, finite-difference Hessian to precondition DFT's relaxation, 4 runs (6 atoms): 1 to 9 s each on 4 vCPUs (AMD EPYC), summing to 20 s.", "VASP, rVV10 relaxation in a fixed cell for the elastic constants, 4 runs (6 atoms, 4,312 k-points): from 3.0 min (1 step) to 24 min (2 steps) on 16 vCPUs (AMD EPYC), summing to 55 min.", "Together these used 15 vCPU-hours."]}}